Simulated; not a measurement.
{"material": "amorphous Si₅₈N₄₂ at 2.717 g/cm³", "nominal_atomic_percent": {"N": 42.0, "Si": 58.0}, "how_its_cells_were_made": "Learned potentials (NEPs) cooled 6 melts of about 100 atoms (starting temperature 3400 to 3700 K) at 6 to 26 K/ps, at the stated density. Of several coolings of each, the amorphous one of lowest energy was annealed by the learned potential PET-MAD. The amorphous ones were 6 from NEP89. VASP, in r²SCAN+rVV10 without spin, then relaxed each glass's atoms at 0 K. Springs hindered gas molecules from forming while it was hot. The density is an input. So fast a quench leaves far more dangling bonds than a real film has, and the composition may really crystallise or unmix.", "cell": "Number 5 of 6. One cell's values scatter about the glass's.", "atoms_in_the_cell": {"N": 42, "Si": 58}, "structure": {"method": "A learned potential's quench, last relaxed in r²SCAN+rVV10 by our DFT code.", "cubic_cell_side_angstrom": 11.066, "positions_angstrom": {"N": [[2.18, 1.84, 10.99], [1.18, 8.62, 5.64], [8.34, 5.46, 5.58], [0.17, 8.42, 10.72], [4.92, 8.56, 0.75], [7.25, 1.41, 8.88], [4.62, 3.62, 1.94], [2.31, 7.46, 1.28], [10.82, 1.66, 9.62], [9.28, 10.49, 9.94], [9.51, 0.51, 7.26], [4.4, 0.77, 1.17], [10.45, 6.85, 4.95], [4.9, 2.48, 10.26], [2.0, 6.28, 3.89], [0.92, 7.6, 8.21], [2.45, 5.92, 6.7], [3.57, 0.15, 9.15], [6.84, 6.66, 1.27], [5.58, 9.26, 9.08], [8.63, 1.62, 0.37], [6.67, 5.08, 3.39], [10.04, 2.3, 4.76], [8.97, 4.98, 1.41], [8.88, 8.38, 0.86], [0.86, 10.42, 8.73], [4.44, 6.52, 2.59], [6.92, 3.73, 0.45], [2.35, 2.1, 2.76], [1.28, 4.05, 9.05], [6.72, 10.71, 0.12], [0.34, 5.58, 0.34], [3.15, 8.88, 3.63], [2.82, 8.74, 9.98], [3.38, 8.77, 7.39], [10.92, 7.38, 2.35], [10.92, 4.7, 3.26], [11.01, 2.89, 1.11], [4.15, 4.64, 4.57], [7.75, 6.07, 9.96], [9.58, 3.98, 10.1], [1.65, 3.66, 5.09]], "Si": [[8.84, 8.21, 7.32], [10.02, 5.54, 6.02], [3.78, 1.2, 10.62], [7.4, 10.6, 3.55], [7.31, 4.31, 4.83], [7.85, 5.85, 2.39], [1.73, 9.66, 4.3], [6.11, 0.47, 1.55], [6.69, 9.48, 7.68], [2.78, 4.75, 8.22], [6.91, 1.11, 5.19], [4.68, 1.03, 4.47], [2.44, 2.19, 4.53], [4.85, 8.55, 6.44], [2.15, 0.56, 8.17], [6.14, 9.16, 10.69], [8.4, 2.49, 3.97], [7.63, 7.48, 11.03], [1.36, 2.33, 9.46], [9.98, 2.47, 10.83], [4.12, 2.84, 7.3], [3.87, 9.52, 8.88], [0.31, 6.33, 3.63], [5.65, 7.6, 2.02], [0.23, 10.63, 2.18], [10.49, 6.64, 8.16], [1.64, 0.47, 5.79], [11.0, 3.78, 4.76], [6.66, 8.48, 3.91], [9.24, 7.84, 2.5], [4.93, 4.94, 3.07], [5.7, 6.39, 6.88], [8.24, 4.7, 10.91], [10.49, 8.48, 5.54], [4.05, 2.01, 2.38], [6.34, 5.48, 8.97], [7.56, 7.03, 5.77], [5.17, 3.84, 0.27], [7.72, 0.56, 7.39], [4.22, 5.65, 10.07], [5.93, 2.68, 8.86], [1.18, 8.84, 9.41], [1.25, 1.76, 1.45], [2.58, 5.16, 5.1], [9.72, 10.24, 3.89], [0.67, 7.21, 0.82], [4.6, 9.57, 4.37], [10.34, 0.78, 5.68], [10.03, 9.53, 0.23], [7.51, 2.38, 1.5], [10.4, 0.18, 8.81], [2.95, 7.3, 2.88], [10.64, 4.53, 1.57], [7.91, 0.52, 10.32], [11.0, 4.99, 9.78], [2.04, 7.69, 6.91], [3.53, 7.7, 0.07], [5.22, 4.31, 5.93]]}}, "density": {"method": "It's an input.", "g_per_cm3": 2.72}, "pressure": {"method": "The static pressure at that density, in r²SCAN+rVV10 by our DFT code.", "known_error": "It was within 1.5 GPa of VASP's in 19 films. It depends on the quench, and isn't a prediction of a deposited film's stress.", "gpa": -3.3}, "thermal_conductivity": {"method": "Calculated by the harmonic theory of Allen and Feldman, in r²SCAN+rVV10 without spin, by our plane-wave PAW DFT code. That relaxed the cell's atoms again at its volume, to 0.003 eV/Å, and found its force constants by perturbation theory, at 500 eV and the k-point (¼, ¼, ¼). They were interpolated to 4×4×4 wavevectors. The long-ranged forces of the Born charges are left out in this cell, where the filled and empty levels at that k-point, which may be a defect's, lie within 0.5 eV, and the levels there are smeared by 0.05 eV. A mode's diffusivity sums its couplings to the others by the heat flux, and we gave that sum's delta function a Gaussian's standard deviation of 1.5 meV, which is four spacings of the lower half of the modes. The modes have Bose–Einstein statistics, and the structure is frozen at every temperature. Anharmonicity, the long free paths of sound waves, any electrons' heat and a film's interfaces are left out.", "known_error": "It failed its check, and can read far too low. For 17 films of silicon nitride, silicon and carbon at room temperature, it gave a median 0.7 of the measured value, and 0.4 to 1.0 for eight in ten. It told them apart no better than one constant does. Hydrogenated silicon came out at a third of the measured value, and a bulk diamond-like carbon at under a tenth. Three carbon films read 0.8 to 1.5 at room temperature, and 0.4 to 0.9 at 100 K.", "cautions": ["Some of these results are doubtful; see the notes after them."], "at_300_k_w_per_m_k": 1.04, "along_x_y_and_z_at_300_k_w_per_m_k": [1.24, 0.963, 0.928], "by_temperature_w_per_m_k": {"100 K": 0.476, "150 K": 0.711, "200 K": 0.867, "250 K": 0.972, "300 K": 1.04, "400 K": 1.13, "500 K": 1.18, "600 K": 1.21}, "notes_on_the_results": {"cautions": ["In this cell, halving or doubling the Gaussian changes the value at 100 K by 19%."]}}, "run_times": ["r²SCAN+rVV10 relaxation, perturbation theory and Allen–Feldman sums in our DFT code (100 atoms): 507 s on 16 vCPUs (AMD EPYC)."]}